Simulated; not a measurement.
{"formula": "RbAg3Br4", "space_group": "I-42m", "property": "band gap", "method": {"name": "HSE06, without phonons or spin–orbit coupling, but for the values that name the coupling", "program": "dft", "known_error": "In our tests on 80 compounds of Cu or Ag, HSE06 missed the measured gap by 0.35 eV on average, and was usually too narrow."}, "notes": ["Coordinates of k are in the reciprocal axes of the conventional cell."], "structure": {"cell": {"a": 7.493, "c": 8.131}, "sites": [["Rb", "2a", 0, 0, 0], ["Ag", "2b", 0, 0, 0.5], ["Ag", "4d", 0, 0.5, 0.25], ["Br", "8i", 0.2141, 0.2141, 0.3252]], "relaxed_in": "r²SCAN+rVV10", "starting_structure": "a calculated one from the Alexandria database"}, "values": {"band_gap_eV": 1.96, "gap_type": "indirect", "valence_top_at": "zone-boundary point k = (0, 0, 1)", "conduction_bottom_at": "Γ", "least_direct_gap_eV": 2.3, "least_direct_gap_at": "Γ", "band_gap_with_spin_orbit_eV": 1.94}, "ground_state": {"method": "r²SCAN+rVV10", "program": "dft", "energy_above_hull_meV_per_atom": 51, "band_gap_eV": 1.15, "magnetic_order": "none"}, "notes_on_the_results": {"notes": ["The gap with spin–orbit coupling is HSE06's, less the 0.02 eV that the coupling takes from the gap in r²SCAN on this structure."]}, "run_times": {"this_property": ["HSE06 single point (8 atoms, 4×4×4 k-mesh): 31 s on 16 vCPUs (Intel Xeon).", "r²SCAN single point, 2 runs (8 atoms): 7 s (45 k-points) and 24 s (192 k-points) on 4 vCPUs (Intel Xeon).", "r²SCAN single point with band energies, 2 runs (8 atoms, 45 k-points): 6 s (bands at 6 k-points) and 23 s (bands at 34 k-points) on 4 vCPUs (Intel Xeon).", "r²SCAN+SOC single point with band energies (8 atoms, 45 k-points, with a search for the band edges over many further k-points): 33 s on 16 vCPUs (Intel Xeon).", "Together these used 21 vCPU-minutes.", "Of these, the runs added for a study of the band edges with spin–orbit coupling (methods run: r²SCAN, r²SCAN+SOC) used 13 vCPU-minutes.", "A calculation may also rest on runs that weren't added for it."]}}